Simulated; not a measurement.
{"material": "A free film of wurtzite (P6₃mc) AlN with (0001) faces, 4 layers of cations thick, in a 2×2 cell, at its crystal's own lattice, with 3 × (F⁻ added on the polarisation's positive face and H⁺ added on its negative one) in the cell", "series": ["A free film of wurtzite (P6₃mc) AlN with (0001) faces, 4 layers of cations thick, in a 2×2 cell, at its crystal's own lattice. What changes is what cancels the polarisation's bound charge.", "A free film of wurtzite (P6₃mc) AlN with (0001) faces, in a 2×2 cell, at its crystal's own lattice, with 3 × (F⁻ added on the polarisation's positive face and H⁺ added on its negative one) in the cell. What changes is the thickness.", "A free film of a compound in the phase wurtzite (P6₃mc) with (0001) faces, 4 layers of cations thick, in a 2×2 cell, at its crystal's own lattice, with 3 × (F⁻ added on the polarisation's positive face and H⁺ added on its negative one) in the cell. What changes is the compound."], "method": "Plane-wave PAW DFT in VASP 6.6.1, with static nuclei and a 600 eV cutoff, on a neutral periodic film of Al16N16F3H3 with 14 Å of vacuum and a dipole correction. It was cut from the crystal's r²SCAN+rVV10 structure (indexed on a cell of 3.102, 3.102 and 4.970 Å at 90.0°, 90.0° and 120.0°), with a face of 6.203 × 6.203 Å at 60.0°. Energies are on a 3×3 k-mesh. Levels are on a 2×2 one with Γ, which can miss a band's edge, and so are HSE06's energies, as differences from r²SCAN+rVV10's. One-shot HSE06 is HSE06's energy and levels on r²SCAN+rVV10's orbitals, without self-consistency. There is no vibrational energy, substrate or electrode. The learned potential PET-MAD, with an electrostatic term of ours, relaxed 858 arrangements of a face on 1 cut of the crystal, with the inside held, and then 28 whole films. It also relaxed 4 starts made from the forms that like films take at another thickness or strain, in a smaller cell or in a like compound. With steps from PET-MAD, r²SCAN+rVV10 relaxed 6 structures, and this is the lowest that keeps the phase. The others ended +0.01, +0.04, +0.04, +0.20 and +0.21 eV from it. No larger cell was searched, and no other phase unless this film or a like one fell into it. Its cations were cut only as they can be in the face's smallest cell. Every atom was free, with no symmetry. The other functionals' values are single points on that structure and on its crystal's. By our own marks, a film keeps its phase if at most a twentieth of its middle layers' bonds break, as few are new, and as vectors they lie within 0.28 Å of the crystal's on average. A bond that moves by over 1.2 Å counts as broken.", "known_errors": ["We have no measured energy for this sort of ending.", "The crystals' ionisation energies in HSE06, one-shot or self-consistent, against 9 from photoemission on oxides and GaN: 7% off on average (our mark is 10%), and 3 are too large in size; the changes between them are 71% off (mark 50%), and 24 of 27 go the right way. This missed our marks.", "A search with twice the effort, from another seed, found a lower form, by over 0.02 J/m², in 3 of 34 films with an ending or moved ions that keep their phase. The largest gain was 0.09 J/m², or 8% of their mean surface energy.", "The records give the forms so found, but a film with no such start may have missed as much.", "With hydrogen on the faces, the levels depend on which of several nearly tied arrangements is lowest. In 33 of our first 94 watered films with several forms, those within 0.1 eV of each other differed by over 0.5 eV in the vacuum's step, and by up to 1.9 eV, or 30% of an ionisation energy.", "In PBEsol, Quantum ESPRESSO's energies for each area differ from VASP's by 1.1% on average, in 82 of our bare films.", "On average over the 39 of our bare AlN films that had both, one-shot HSE06 differs from self-consistent HSE06 by 0.2% in the energy for each area, +0.12 eV (+1.9%) in the ionisation energy and +0.01 eV (+0.3%) in the gap."], "doubts": ["Some of these results are doubtful; see the notes after them."], "thickness_at_the_crystal's_density_nm": 0.99, "r²SCAN+rVV10_phase": "Of the 48 bonds that its middle has as cut, it has broken 0, and it has made 0 new. As vectors they lie 0.08 Å from the crystal's. The coordination there is 4.0. So it keeps its phase.", "energies": {"about": "The film's energy over that of its crystal and the gases, for the area of its two faces, so it's their mean. The cell takes up 3 HF, as free molecules at 0 K.", "surface_energy_J_per_m2": {"r²SCAN+rVV10": 0.015, "r²SCAN": -0.118, "PBEsol": -0.039, "LDA": -0.103, "one-shot HSE06": -0.051, "HSE06": -0.055}, "the_compound's_usual_phase": "wurtzite (P6₃mc)", "the_film's_energy_over_that_phase's_crystal_and_the_gases_meV_per_cation": {"r²SCAN+rVV10": 4.0, "r²SCAN": -30.7, "PBEsol": -10.3, "LDA": -26.9, "one-shot HSE06": -13.2, "HSE06": -14.4}, "energy_of_the_change_from_the_bare_film_eV": {"for": "each pair of charges", "r²SCAN+rVV10": -3.408, "r²SCAN": -3.355, "PBEsol": -3.177, "LDA": -3.233, "one-shot HSE06": -3.12, "HSE06": -3.12, "methods_agree_on_the_sign": "yes"}}, "r²SCAN+rVV10_stress": {"about": "The film's stress beyond its crystal's, as the mean of its two faces. It's positive where a face would shrink, and x is along the cell's first axis.", "surface_stress_N_per_m": {"xx": 1.73, "yy": 0.0, "xy": 0.0}}, "r²SCAN+rVV10_polarisation": {"the_crystal's_bound_charge_by_formal_charges": "2.84 e on each face of the cell (136 μC/cm²), positive on the top", "opposite_charge_of_the_moved_ions_e": 3, "cations'_mean_shift_against_the_anions_along_x_y_and_the_normal_A": {"in_the_crystal": [0.0, 0.0, 0.588], "in_the_film's_middle": [0.0, 0.0, 0.611]}, "about_that_shift": "The film's is the crystal's, plus the mean change in each middle cation's offset from the centre of the 5 anions that are its nearest in the unstrained crystal.", "that_shift_in_the_middle_along_the_crystal's_as_percent_of_it": 104}, "levels_eV": {"the_top's_vacuum_over_the_bottom's": {"r²SCAN+rVV10": 4.86, "r²SCAN": 4.88, "PBEsol": 4.77, "LDA": 4.83, "HSE06": 5.02}, "about_the_edges": "Against the vacuum beside each face. The film's own edges are its last filled and first empty levels, wherever in the film they lie. The crystal's edges are those of the bulk, placed by the mean potential at the middle layers' cations, so they leave out surface states and confinement.", "the_film's_own_edges": {"r²SCAN+rVV10": {"top": {"ionisation_energy": 9.22, "electron_affinity": 5.65}, "bottom": {"ionisation_energy": 4.35, "electron_affinity": 0.78}, "gap": 3.57}, "one-shot HSE06": {"top": {"ionisation_energy": 9.8, "electron_affinity": 5.68}, "bottom": {"ionisation_energy": 4.94, "electron_affinity": 0.81}, "gap": 4.13}, "HSE06": {"top": {"ionisation_energy": 9.87, "electron_affinity": 5.82}, "bottom": {"ionisation_energy": 4.85, "electron_affinity": 0.79}, "gap": 4.05}}, "the_crystal's_edges": {"r²SCAN+rVV10": {"top": {"ionisation_energy": 9.37, "electron_affinity": 4.46}, "bottom": {"ionisation_energy": 4.51, "electron_affinity": -0.41}, "gap": 4.91}, "one-shot HSE06": {"top": {"ionisation_energy": 9.94, "electron_affinity": 4.34}, "bottom": {"ionisation_energy": 5.07, "electron_affinity": -0.53}, "gap": 5.6}, "HSE06": {"top": {"ionisation_energy": 10.0, "electron_affinity": 4.35}, "bottom": {"ionisation_energy": 4.97, "electron_affinity": -0.67}, "gap": 5.64}}}, "r²SCAN+rVV10_structure": {"about": "Coordinations are Hoppe's effective ones, with their weighted bond lengths. An anion's charge is Bader's, with its hydrogens'. A face's anions are those down to 1.2 Å under its outer layer of cations.", "space_group_within_0.05_A": "Cm", "its_cut_leaves_two_like_faces": false, "the_crystal": {"coordination": 4.0, "bond_A": 1.888, "bader_charge_e": 2.42, "anions": ["8 N on 4 cations at 1.89 Å, -2.42 e"]}, "layers_of_cations_from_the_top": {"coordination": [3.8, 4.0, 4.0, 3.9], "bond_A": [1.854, 1.892, 1.89, 1.876], "bader_charge_e": [2.44, 2.41, 2.41, 2.41]}, "spacings_between_them_A": [2.493, 2.495, 2.498], "their_changes_from_the_crystal's_percent": [0.3, 0.4, 0.5], "each_face's_anions_and_any_foreign_ones_inside": {"top": ["2 F on 1 cation at 1.66 Å, -0.86 e", "1 F on 2 cations at 1.91 Å, -0.89 e", "4 N on 4 cations at 1.89 Å, -2.39 e"], "bottom": ["1 N on 3 cations at 1.81 Å, -2.36 e", "3 NH on 3 cations at 1.90 Å, -1.63 e"]}, "cell_A": [[6.203, 0.0, 0.0], [3.102, 5.372, 0.0], [0.0, 0.0, 24.8]], "fractional_positions": {"F": "0.6930 0.6037 0.7183; 0.1565 0.6761 0.7138; 0.4445 0.0986 0.6980", "Al": "0.6651 0.6577 0.6524; 0.1884 0.1614 0.6471; 0.6379 0.1614 0.6471; 0.1553 0.6772 0.6468; 0.8303 0.3271 0.5508; 0.3294 0.8316 0.5480; 0.8267 0.8316 0.5480; 0.3235 0.3407 0.5445; 0.6611 0.6655 0.4482; 0.6611 0.1647 0.4478; 0.1619 0.1647 0.4478; 0.1594 0.6690 0.4452; 0.8276 0.3325 0.3472; 0.3214 0.3449 0.3465; 0.8391 0.8265 0.3461; 0.3222 0.8265 0.3461", "N": "0.8374 0.3128 0.6292; 0.8218 0.8317 0.6239; 0.3343 0.8317 0.6239; 0.3167 0.3543 0.6184; 0.6641 0.6596 0.5241; 0.6616 0.1661 0.5234; 0.1600 0.1661 0.5234; 0.1572 0.6734 0.5212; 0.3288 0.3302 0.4229; 0.3306 0.8342 0.4223; 0.8229 0.8342 0.4223; 0.8279 0.3319 0.4220; 0.1608 0.6661 0.3246; 0.6603 0.1659 0.3233; 0.1615 0.1659 0.3233; 0.6609 0.6659 0.3229", "H": "0.6601 0.1678 0.2820; 0.1599 0.1678 0.2820; 0.6622 0.6633 0.2817"}}, "notes_on_the_results": {"doubts": ["The bare film leaves this phase, so the energy of the change from it includes that, and is only rough. "]}, "run_times": ["a crystal's r²SCAN+rVV10 relaxation in VASP, with steps from PET-MAD (4 atoms): 162 s on 8 vCPUs (AMD EPYC).", "a search of the faces with the learned potential PET-MAD, 5 runs (8 to 38 atoms): 173 to 656 s each on 16 vCPUs (AMD EPYC, Intel Xeon).", "a film's r²SCAN+rVV10 relaxation in VASP, with steps from PET-MAD, 6 runs (38 atoms): 608 to 1,411 s each on 16 vCPUs (AMD EPYC, Intel Xeon).", "relaxations with the learned potential PET-MAD, 4 runs (8 to 38 atoms): 22 to 41 s each on 8 vCPUs (AMD EPYC, Intel Xeon).", "a film's single points in VASP, in r²SCAN+rVV10, r²SCAN, PBEsol and the LDA, with Bader's charges by critic2 (38 atoms): 510 s on 16 vCPUs (Intel Xeon).", "a film's one-shot HSE06 single point in VASP, after one in r²SCAN+rVV10 (38 atoms): 296 s on 16 vCPUs (AMD EPYC).", "a film's HSE06 single point in VASP, after one in r²SCAN+rVV10 (38 atoms): 771 s on 32 vCPUs (AMD EPYC).", "a crystal's single points in VASP, in r²SCAN+rVV10, r²SCAN, PBEsol and the LDA, with Bader's charges by critic2, 3 runs (4 to 16 atoms): 78 to 229 s each on 8 vCPUs (AMD EPYC).", "a crystal's one-shot HSE06 single point in VASP, after one in r²SCAN+rVV10, 3 runs (4 to 16 atoms): 40 to 93 s each on 8 vCPUs (AMD EPYC).", "a crystal's HSE06 single point in VASP, after one in r²SCAN+rVV10 (16 atoms): 180 s on 32 vCPUs (AMD EPYC).", "a crystal's HSE06 single point in VASP, after one in r²SCAN+rVV10, 2 runs (4 atoms): 76 to 232 s each on 16 vCPUs (AMD EPYC, Intel Xeon).", "a film's r²SCAN+rVV10 relaxation in VASP, with steps from PET-MAD, 4 runs (8 atoms): 183 to 2,007 s each on 8 vCPUs (AMD EPYC, Intel Xeon).", "a film's single points in VASP, in r²SCAN+rVV10, r²SCAN, PBEsol and the LDA, with Bader's charges by critic2 (8 atoms): 169 s on 8 vCPUs (AMD EPYC).", "a film's one-shot HSE06 single point in VASP, after one in r²SCAN+rVV10 (8 atoms): 66 s on 8 vCPUs (AMD EPYC).", "a film's HSE06 single point in VASP, after one in r²SCAN+rVV10 (8 atoms): 140 s on 8 vCPUs (AMD EPYC).", "a molecule's r²SCAN+rVV10 relaxation in VASP, and its single points in the other functionals (2 atoms): 496 s on 16 vCPUs (AMD EPYC)."]}